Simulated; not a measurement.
{"film": "amorphous Ga–Zn oxide (Ga:Zn = 1:1)", "defect": "one H in an oxygen vacancy", "method": "Plane-wave PAW DFT in VASP 6.6.1, with the potentials In_d, Ga_d_GW, Zn, O and H, at 450 eV, in a periodic amorphous cell of about 72 metal atoms, made self-consistent at the one k-point (¼, ¼, ¼). Each run begins with a rough one in PBEsol, which in a charged cell gives a BRMIX warning, as it starts from neutral atoms. Every run is a single point at a structure that r²SCAN relaxed in our DFT code, in a cell that a learned potential had quenched. A defect's structure is a minimum from a search about one site. It needn't be the lowest there, nor its charge the stable one. The cell has one defect for about 100 O, and a uniform background cancels any charge. Its O are matched to the perfect film's by the least movement, which also names any vacant site, and a distance from the defect is from the nearest of that site and its H. r²SCAN and LAK are meta-GGAs, and HSE06 is a screened hybrid. A shift is a core electron's binding energy, as XPS sees it, less its element's mean in the perfect cell. An initial-state shift has no hole, and is that of the depth of r²SCAN's 1s level, for the metals too. A shift with the hole comes from the cost in total energy of taking an electron from one atom's O 1s, In 3d, Ga 2p or Zn 2p shell and out of the cell, while the valence electrons relax, without spin, and the atoms and the other core electrons are held. That cost less the 1s level's depth is set against its mean over eight O, or two atoms of that metal, drawn at random from the perfect cell, and the difference is added to the initial-state shift. A defect's cell is aligned with the perfect one on the levels of the half of the atoms that lie furthest from the defect. The atoms described are any hydroxyl's O, the nearest metal to any H on metal and, where electrons are trapped, the nearby metal or pair of metals whose spheres gain most s electrons in r²SCAN. Beside an H, those must also match the metals that hold the electrons in our DFT code. If that leaves no O or no metal, the most changed one is added, which is that within 4 Å whose 1s level the defect moves most, up or down. In, Ga and Zn count as bonded to O within 2.65, 2.35 and 2.5 Å, and to H within 2.45, 2.2 and 2.25, and H to O within 1.3.", "film's_making": "The film is modelled by 8 cubic, periodic and stoichiometric cells of 162 atoms, with no surface and no hydrogen of their own. A learned potential cooled each from a melt, at 10 K/ps from 1,900 to 700 K, at no pressure. r²SCAN relaxed the cells to zero pressure, though a cube keeps a shear stress of about 1 GPa, and aged them: it put a vacancy (neutral, and +2) or a proton at each O, or a hydride beside each metal atom, relaxed, undid that and relaxed again, and kept any form that was over 0.04 eV lower with no O–O or metal–metal bond. A wider search can still find lower ones. A sputtered or ALD film isn't made so, and its structure may differ.", "known_errors": "An initial-state shift can have the wrong sign beside a defect: in our first 450 or so defects, r²SCAN's hole added 0.4 to 1.0 eV at a hydroxyl, and took 0.3 to 1.0 eV from a metal with trapped electrons, 0.2 ± 0.1 from a hydride's metal and 0.1 ± 0.2 from an O beside a vacancy. Beside a charged defect that was alone, with no free carriers, the shifts would be roughly 0.2 eV higher for each positive charge and lower for each negative one, which can be 100% of them, and that isn't added. The few drawn atoms leave the zero of the shifts with a hole unsure by about 0.04 eV, or 8% of a shift of 0.5 eV. In five defects' cells, a cutoff of 600 eV or four k-points moved r²SCAN's shifts by at most 0.01 eV, or 2% of their mean size. Between gases, such shifts were within about 5% of those of PySCF with all electrons, though each metal had only two or three gases. No larger cell was tried, and no second code has repeated a film.", "lab_check": "Against hydroxyls' measured O 1s shifts in eight crystalline hydroxides and oxyhydroxides, r²SCAN's were 14% (0.16 eV) off on average, mostly too small, which passes our bar of 25%. LAK's and HSE06's were 12% off. In amorphous InGaZnO₄, ZnGa₂O₄ and ZnAl₂O₄, seven separations of O 1s from a metal's line, less the same in that metal's own oxide, were 92% (0.23 eV) off in r²SCAN, which misses that bar, though the sources themselves scatter by 0.1 to 0.3 eV. The shifts of metal–metal bonds in GaSe and InSe had the right sign and were 33% too small, but are too few for a test. No shift at a vacancy or a hydride was checked.", "series": "XPS shifts: single H atoms in oxygen vacancies in amorphous Ga–Zn oxide (Ga:Zn = 1:1)", "cell": {"name": "cell 7, site 87", "atoms_with_no_defect": "Ga36 Zn36 O90", "side_Å": 12.69, "film's_density_g/cm³": 5.17}, "charge": "−1", "hydrogen_is": "H on metal", "metals_about_the_vacant_site_in_the_perfect_film": "GaZn2", "atoms_within_4_Å_of_the_defect_or_described_below,_by_their_numbers_in_this_cell,_xyz_in_Å": "the vacant site: 1.11 1.22 1.80; H 161: 0.00 0.00 0.00; Ga 22: 0.88 1.25 0.43; Zn 44: 0.08 2.30 2.43; Zn 51: 1.48 0.28 3.15; Ga 4: 0.24 -1.75 0.56; O 116: -1.52 -1.53 1.07; O 132: 1.43 -1.83 -0.84; O 100: -0.27 2.39 -0.63; O 103: 1.29 -1.29 1.99; O 119: 2.50 1.13 -0.46; Ga 11: -2.04 2.09 -0.07; O 98: 3.41 -0.22 2.94; O 93: -1.29 -1.76 -2.00; O 102: -1.86 1.74 1.78; Ga 3: 2.86 -0.61 -1.27; O 114: 0.34 0.04 4.71; O 99: -2.93 0.85 -1.06; Zn 36: 0.56 -1.75 -2.66; Zn 63: -2.51 -0.30 2.06; O 139: 0.25 4.35 2.17; O 121: -0.42 2.84 4.22; O 127: 3.14 2.02 4.28; Ga 35: 4.30 1.37 2.96; Ga 17: 3.09 -1.61 1.80; Ga 25: -2.70 -0.59 -2.19; Ga 13: 3.68 2.61 -0.19; O 78: 0.07 1.22 -3.36; O 145: 2.50 4.05 0.04; Ga 29: -0.12 2.77 -2.46; O 125: 4.60 2.48 1.45; O 158: 0.10 -3.65 1.18; O 159: 2.23 -0.79 -3.08; Zn 54: 2.05 5.02 1.69; Ga 15: -0.08 1.66 5.59", "about_this_form": ["Its H is bonded as at charge +1, and metals nearby trap the two further electrons. Except in Ga-rich films with no In, such forms nearly always lie over their site's form at +1 in HSE06, even with the Fermi level at the conduction edge."], "atoms": [{"line": "O 1s of atom 132", "is": "the most changed O within 4 Å", "neighbours_(and_how_many_O_each_metal_has)": "Ga at 1.84 Å (4 O), Ga at 1.93 Å (5 O), Zn at 2.02 Å (4 O)", "from_the_defect_Å": 2.47, "in_the_perfect_film": "Ga at 1.83 Å (4 O), Ga at 1.88 Å (4 O), Ga at 2.11 Å (5 O)", "moved_from_there_Å": 1.18, "initial-state_shift_in_r²SCAN_eV": -0.72, "of_which_the_change_from_the_perfect_film_eV": -1.04, "shift_with_the_hole_eV": {"r²SCAN": -0.75, "LAK": -0.77, "HSE06": -0.76}}, {"line": "Ga 2p of atom 22", "is": "a metal with a share of the trapped electrons", "neighbours": "O at 1.86 and 1.94 Å; H at 1.59 Å; nearest metal Zn at 2.39 Å", "from_the_defect_Å": 1.39, "in_the_perfect_film": "O at 1.80, 1.83, 1.85 and 1.88 Å; nearest metal Ga at 2.82 Å", "moved_from_there_Å": 0.48, "s_electrons_gained_in_r²SCAN": 0.11, "initial-state_shift_in_r²SCAN_eV": 0.38, "of_which_the_change_from_the_perfect_film_eV": 0.2, "shift_with_the_hole_eV": {"r²SCAN": -0.23, "LAK": -0.23, "HSE06": -0.25}}, {"line": "Zn 2p of atom 44", "is": "a metal with a share of the trapped electrons", "neighbours": "O at 1.93, 2.08 and 2.11 Å; nearest metal Ga at 2.39 Å", "from_the_defect_Å": 1.62, "in_the_perfect_film": "O at 1.85, 1.92, 1.99 and 2.03 Å; nearest metal Ga at 2.81 Å", "moved_from_there_Å": 0.27, "s_electrons_gained_in_r²SCAN": 0.09, "initial-state_shift_in_r²SCAN_eV": 1.23, "of_which_the_change_from_the_perfect_film_eV": 1.21, "shift_with_the_hole_eV": {"r²SCAN": 0.37, "LAK": 0.34, "HSE06": 0.33}}], "other_atoms_within_4_Å": {"columns": "the atom (and its neighbours), its distance from the defect in Å, its initial-state shift in r²SCAN, and the change in that from the perfect film, in eV", "rows": ["Zn 51 (3 O, was 4 O) 1.69 0.44 0.67", "Ga 4 (4 O and 1 H, was 4 O) 1.86 -0.39 -0.45", "O 116 (GaZn2) 2.41 -0.41 -0.39", "O 100 (Ga3) 2.49 0.21 -0.57", "O 103 (Ga2Zn) 2.53 -0.65 -0.30", "O 119 (Ga3) 2.66 0.35 0.14", "Ga 11 (4 O) 2.92 0.25 -0.18", "O 98 (Ga2Zn) 2.94 -0.40 -0.11", "O 93 (Ga2Zn) 2.96 0.40 -0.11", "O 102 (Ga2Zn2) 3.02 0.44 -0.19", "Ga 3 (5 O) 3.19 -0.14 -0.24", "O 114 (Ga2Zn) 3.23 -0.01 -0.14", "O 99 (Ga2Zn) 3.23 0.30 -0.08", "Zn 36 (4 O) 3.23 -0.28 -0.48", "Zn 63 (4 O) 3.26 0.05 0.01", "O 139 (GaZn3) 3.26 0.40 -0.07", "O 121 (Ga2Zn) 3.29 0.15 0.04", "O 127 (Ga2Zn) 3.30 -0.09 -0.08", "Ga 35 (4 O) 3.40 0.05 -0.04", "Ga 17 (4 O) 3.46 -0.29 -0.32", "Ga 25 (4 O) 3.53 0.16 -0.05", "Ga 13 (4 O) 3.53 0.09 0.13", "O 78 (Ga2Zn) 3.58 -0.23 -0.13", "O 145 (Ga2Zn) 3.61 0.09 0.01", "Ga 29 (4 O) 3.70 -0.29 -0.21", "O 125 (Ga2Zn) 3.72 0.25 0.00", "O 158 (Ga2Zn2) 3.83 0.11 -0.30", "O 159 (Ga2Zn2) 3.88 -0.44 -0.45", "Zn 54 (4 O) 3.92 0.12 0.02", "Ga 15 (4 O) 4.00 -0.03 -0.05"]}, "initial-state_shifts_in_r²SCAN_of_the_cell's_89_O": {"mean_change_from_the_perfect_film_of_the_18_within_4_Å_eV": -0.21, "greatest_eV": {"here": 0.73, "at_the_same_sites_in_the_perfect_film": 0.78}, "number_over_+0.8_eV": {"here": 0, "at_the_same_sites_in_the_perfect_film": 0}}, "rough_addition_to_the_shifts_beside_the_defect_if_it_were_alone,_with_no_background_or_free_carriers,_as_a_point_charge_in_the_film's_calculated_static_permittivity_eV": -0.25, "mean_seconds_for_one_hole_on_16_vCPUs,_with_the_last_two_starting_from_r²SCAN's_orbitals": {"the start in PBEsol": 208, "r²SCAN": 245, "LAK": 268, "HSE06": 2551}, "run_times": ["r²SCAN ground state, with core levels and field gradients, in VASP, 2 runs (162 atoms): 645 to 694 s each on 16 vCPUs (AMD EPYC).", "single points with a core hole in r²SCAN, then LAK, then HSE06, in VASP, 3 runs (162 atoms): 2,505 to 4,549 s each on 16 vCPUs (AMD EPYC).", "LAK ground state, with core levels and field gradients, in VASP (162 atoms): 602 s on 16 vCPUs (AMD EPYC).", "HSE06 ground state, with core levels and field gradients, in VASP (162 atoms): 3,269 s on 16 vCPUs (AMD EPYC)."]}